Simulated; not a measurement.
{"formula": "PbCd(BO3)2", "space_group": "R-3", "property": "spin–orbit splittings at the band edges", "method": {"name": "r²SCAN with spin–orbit coupling", "program": "dft", "known_error": "In our tests on 11 semiconductors with no atom heavier than tellurium, r²SCAN's split-off energies were typically 5% under the measured ones (in Carrier and Wei, arXiv:cond-mat/0403409), while its gaps are usually too narrow, and its spin splittings have had only one test against measurement (Sakano et al., arXiv:1205.3005)."}, "notes": ["The bands, and so the gap, were made self-consistent with spin–orbit coupling, with no atom moved.", "The crystal has an inversion, which with time reversal keeps every level twofold, so no band's spins are split.", "Coordinates of k are in the reciprocal axes of the conventional cell.", "The remaining notes are on the crystal's structure and ground state.", "The gap of an oxide of Zn, Cd, In or tetravalent Sn in r²SCAN is often half the real one."], "values": {"r²SCAN_gap_without_the_coupling_eV": 1.78, "r²SCAN_gap_with_the_coupling_eV": 1.79, "valence_top_at": "zone-boundary point k = (0, 0.5, 1)", "conduction_bottom_at": "Γ", "valence_spin_splitting_meV": 0, "valence_spin_splitting_coefficient_α_eV_Å": 0, "conduction_spin_splitting_meV": 0, "conduction_spin_splitting_coefficient_α_eV_Å": 0}, "structure": {"cell": {"a": 4.934, "c": 16.084}, "sites": [["Pb", "3a", 0, 0, 0], ["Cd", "3b", 0, 0, 0.5], ["B", "6c", 0, 0, 0.2554], ["O", "18f", 0.0085, 0.2831, 0.7459]], "relaxed_in": "r²SCAN", "starting_structure": "a calculated one, made by putting other elements into a structure from the Materials Project or the Crystallography Open Database and relaxing it with the learned potential PET-OMat"}, "ground_state": {"method": "r²SCAN", "program": "dft", "energy_above_hull_meV_per_atom": 0, "magnetic_order": "none"}, "notes_on_the_results": {"notes": ["Without the coupling, neither edge is a threefold level that lies clear of the other bands, so no split-off energy is given."]}, "run_times": {"this_property": ["r²SCAN+SOC single point with band energies (10 atoms, 98 k-points, with a search for the band edges over many further k-points): 6 s on 16 vCPUs (AMD EPYC)."]}}